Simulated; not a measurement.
{"formula": "Li2PaRuO6", "space_group": "R-3", "property": "orbital make-up of the electronic states", "method": {"name": "r²SCAN, with Löwdin's projections of the states", "program": "our DFT code", "known_error": "In our tests on 61 crystals, our DFT code and VASP agreed within 0.05 eV on a centre and 1 point on a share nine times in ten, but another choice of orbitals often changes a share by 10 to 60% of itself, and typically moves a centre by 0.1 eV, or by 0.3 for an early metal's d and 0.7 for a metal's p."}, "notes": ["Our DFT code projects the states on free atoms' orbitals, made orthogonal by Löwdin's method, and our own script averages over energy, so counts and shares are approximate.", "A shell's centre is the mean energy of the middle 80% of its filled states, over all its element's atoms, and its marks are the means around their 10% and 90% points. Its count includes its share of the bonds, so a formally empty shell has one too.", "What a shell has below the lowest energy that is counted, as in the 2s bands of N, O and F, is left out, so its count can be short.", "Energies are from the valence-band top, and states are counted down to −12 eV. A shell may have gaps between its marks, so its centre is a mean and needn't be a level. Weight in a distant band can pull a mark far out, and the centre too.", "In reality the 5f states of Pa are much changed by spin–orbit coupling and by correlation, which are left out, so their figures are only a rough guide.", "The shares of the highest filled and the lowest empty state are means over any states that are degenerate with them. Those within 0.3 eV can differ, since a flatter band nearby can outweigh that state.", "The rest of the states lies in shells that aren't named, such as most elements' outer s, or in no orbital, as between the atoms. Most metals' empty p shells aren't projected on, so their neighbours' counts and shares take in part of that weight.", "The d shell of Pa is wide enough to take in part of the neighbours' states, so its weight in the filled states can be too high.", "The remaining notes are on the crystal's structure and ground state.", "Few compounds of Pa have been made, so a missing competing phase is likelier than usual.", "A non-collinear magnetic order, of which none was calculated, may be lower.", "The magnetic orders were compared without spin–orbit coupling, which is strong on Ru, and can change which is lowest.", "r²SCAN can choose the wrong magnetic order, or give one to a crystal that really has none."], "caution": "The crystal's structure or ground state is in some doubt; see the notes after the results.", "structure": {"cell": {"a": 5.133, "c": 15.035}, "sites": [["Li", "6c", 0, 0, 0.2029], ["Pa", "3a", 0, 0, 0], ["Ru", "3b", 0, 0, 0.5], ["O", "18f", 0.0089, 0.3696, 0.2406]], "relaxed_in": "r²SCAN", "starting_structure": "a calculated one from the Alexandria database"}, "values": {"filled_shells": {"Pa 6d": {"electrons_per_atom": 1.6, "centre_eV": -3.74, "lower_mark_eV": -5.8, "upper_mark_eV": -1.7}, "Pa 5f": {"electrons_per_atom": 1.5, "centre_eV": -2.34, "lower_mark_eV": -4.5, "upper_mark_eV": -0.8}, "Ru 4d": {"electrons_per_atom": 5.5, "centre_eV": -4.19, "lower_mark_eV": -5.9, "upper_mark_eV": -0.4}, "O 2p": {"electrons_per_atom": 4.8, "centre_eV": -2.75, "lower_mark_eV": -5.3, "upper_mark_eV": -1.0}}, "shares_within_0.3_eV_of_the_valence_band_top_percent": {"O 2p": 57, "Ru 4d": 35, "Pa 5f": 4, "Pa 6d": 1, "the rest": 3}, "shares_within_0.3_eV_of_the_conduction_band_bottom_percent": {"Ru 4d": 63, "O 2p": 22, "Pa 5f": 9, "Pa 6d": 4, "the rest": 2}, "shares_of_the_highest_filled_state_percent": {"O 2p": 60, "Ru 4d": 35, "Pa 6d": 1, "Pa 5f": 1, "the rest": 3}, "shares_of_the_lowest_empty_state_percent": {"Ru 4d": 72, "O 2p": 16, "Pa 6d": 11, "the rest": 1}}, "ground_state": {"method": "r²SCAN", "program": "our DFT code", "energy_above_hull_meV_per_atom": 47, "magnetic_order": "antiferromagnetic"}, "notes_on_the_results": {"notes": ["The remaining notes are on the crystal's structure and ground state.", "Without a U, the gap in r²SCAN of a compound with moments on an open d shell can be several times too narrow."]}, "run_times": {"this_property": ["Our DFT code, r²SCAN single point with density of states (20 atoms, 100 k-points, 880-point k-mesh for the density of states, spin-polarised): 2.0 min on 16 vCPUs (Intel Xeon)."]}}